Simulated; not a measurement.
{"material": "amorphous Si₇₆Ca₂₄ oxynitride with 52% N", "nominal_atomic_percent": {"Ca": 10.01, "N": 30.3, "O": 27.97, "Si": 31.71}, "how_its_cells_were_made": "The learned potential PET-MAD-S 1.6 cooled 6 melts of about 99 atoms (starting temperature 3800 to 4300 K) at 83 to 94 K/ps, with its pressure corrected to DFT's, to 45% of their starting temperature, and then to 300 K in a few ps. VASP, in r²SCAN+rVV10 without spin, then relaxed each glass's atoms and volume at 0 K. Springs kept the hot anions from pairing. So fast a quench leaves more disorder than a real glass has, and the composition may really crystallise or unmix.", "cell": "Number 2 of 6. One cell's values scatter about the glass's.", "atoms_in_the_cell": {"Ca": 10, "N": 30, "O": 29, "Si": 32}, "structure": {"method": "A learned potential's quench, last relaxed in r²SCAN+rVV10 by our DFT code.", "cubic_cell_side_angstrom": 10.771, "positions_angstrom": {"Ca": [[3.19, 1.32, 1.49], [8.96, 9.81, 9.66], [3.89, 6.0, 1.99], [2.01, 3.45, 4.46], [8.82, 4.35, 6.93], [2.74, 5.63, 8.2], [4.35, 9.18, 8.11], [8.02, 2.32, 10.67], [8.04, 4.97, 2.29], [0.89, 8.52, 1.09]], "N": [[9.56, 7.47, 0.16], [3.16, 4.68, 10.46], [5.71, 9.13, 4.7], [5.75, 0.22, 8.2], [0.56, 7.93, 4.78], [10.71, 3.72, 3.08], [6.81, 8.59, 10.7], [5.54, 1.36, 3.98], [5.06, 6.26, 4.16], [7.26, 8.08, 6.85], [2.11, 2.86, 8.85], [8.46, 0.98, 8.41], [10.42, 3.16, 8.41], [9.83, 8.45, 7.98], [0.81, 1.59, 6.76], [0.82, 5.59, 1.12], [7.85, 6.26, 8.37], [6.94, 6.07, 0.23], [9.17, 4.7, 10.6], [9.78, 6.33, 3.23], [7.62, 0.03, 5.92], [4.41, 2.02, 10.29], [3.01, 7.93, 5.03], [9.37, 6.37, 6.1], [3.47, 1.24, 5.98], [9.92, 9.61, 2.2], [7.06, 3.77, 8.97], [0.94, 2.88, 0.52], [0.12, 0.8, 9.38], [6.15, 5.11, 6.6]], "O": [[4.39, 3.88, 8.2], [4.41, 3.61, 5.11], [1.97, 10.65, 0.36], [6.56, 0.45, 0.09], [0.99, 1.19, 2.72], [4.55, 10.05, 10.3], [1.1, 8.93, 9.58], [1.64, 9.98, 6.17], [9.19, 2.14, 6.3], [6.12, 2.36, 6.68], [1.71, 7.66, 7.44], [2.77, 3.74, 2.17], [4.45, 7.48, 0.51], [7.74, 7.81, 2.22], [1.63, 4.36, 6.55], [6.61, 4.06, 4.05], [2.41, 7.79, 2.43], [1.67, 5.7, 3.72], [9.93, 0.37, 4.38], [8.11, 2.08, 4.03], [9.62, 1.51, 1.75], [4.87, 7.4, 6.65], [6.93, 2.9, 1.82], [8.56, 8.54, 4.53], [0.54, 6.33, 9.29], [2.56, 10.75, 8.36], [7.44, 10.31, 3.06], [5.12, 10.09, 2.08], [5.33, 6.95, 8.86]], "Si": [[4.69, 7.67, 5.02], [8.76, 7.32, 7.36], [10.3, 0.34, 2.78], [1.98, 4.27, 0.81], [7.1, 0.78, 7.43], [1.91, 7.33, 3.86], [0.27, 5.34, 2.78], [1.67, 8.43, 5.95], [0.46, 7.82, 8.56], [7.97, 7.48, 0.63], [6.29, 6.72, 7.43], [5.79, 9.81, 0.58], [5.86, 10.42, 3.53], [3.62, 3.28, 9.57], [5.73, 7.18, 10.44], [10.33, 5.94, 10.68], [5.95, 3.79, 7.73], [4.8, 2.01, 5.48], [7.78, 5.16, 9.7], [5.52, 4.89, 4.98], [7.25, 9.14, 5.56], [5.27, 0.73, 9.73], [8.52, 9.06, 2.92], [2.18, 0.6, 6.79], [6.73, 2.54, 3.35], [9.98, 1.55, 7.79], [0.15, 2.51, 1.99], [9.83, 7.11, 4.71], [1.49, 10.56, 9.62], [0.65, 2.44, 9.68], [8.73, 1.12, 5.14], [1.17, 3.13, 7.45]]}}, "density": {"method": "The volume that VASP's r²SCAN+rVV10 gave after the learned potential's quench.", "known_error": "It was 4% from the measured density (root mean square) in 45 oxide glasses and dense films.", "g_per_cm3": 2.9}, "thermal_conductivity": {"method": "Calculated by the harmonic theory of Allen and Feldman, in r²SCAN+rVV10 without spin, by our plane-wave PAW DFT code. That relaxed the cell's atoms again at its volume, to 0.003 eV/Å, and found its force constants by perturbation theory, at 500 eV and Γ. They were interpolated to 4×4×4 wavevectors, with the long-ranged forces of the Born charges. A mode's diffusivity sums its couplings to the others by the heat flux, and we gave that sum's delta function a Gaussian's standard deviation of 1.5 meV, which is four spacings of the lower half of the modes. The modes have Bose–Einstein statistics, and the structure is frozen at every temperature. Anharmonicity, the long free paths of sound waves, any electrons' heat and a film's interfaces are left out.", "known_error": "It usually reads low, and it failed its check on films. For about 55 bulk oxide glasses at room temperature, it gave a median 0.8 of the measured value, and 0.65 to 1.1 for eight in ten. About a quarter of those were measured as diffusivities, which we multiplied by our own heat capacities. For 19 oxide and nitride films the median was 0.8 too, but that range was 0.5 to 1.6, and it predicted the changes between one laboratory's films no better than assuming none. In–Zn and In–Ga–Zn oxides read 0.45 to 0.75, and no oxide of Hf or Zr could be checked. Other temperatures are nearly unchecked, and the cold values can be much lower still, as Si₃N₄'s was at 100 K.", "at_300_k_w_per_m_k": 0.952, "along_x_y_and_z_at_300_k_w_per_m_k": [0.833, 1.03, 0.99], "by_temperature_w_per_m_k": {"100 K": 0.427, "150 K": 0.625, "200 K": 0.768, "250 K": 0.873, "300 K": 0.952, "400 K": 1.06, "500 K": 1.12, "600 K": 1.17}}, "dielectric_response": {"method": "Perturbation theory in r²SCAN+rVV10 by our DFT code, on a shifted 2×2×2 mesh, with the ions' part from the harmonic modes at Γ. One soft mode can dominate that part in a cell.", "known_error": "These weren't themselves checked against measurements. In 356 oxide cells both constants were a median 2% above those of a method in VASP, whose static constant erred by about 25% against measured oxides. That one was 1.6 to 1.8 times too high for five of nine films with much La or Zr, and only 0.4 to 0.6 of the four highest measured constants, those of Nb₂O₅, SrTa₂O₆, LaLuO₃ and a bismuth borate.", "electronic_dielectric_constant": 3.34, "static_dielectric_constant": 10.1, "mean_born_charges_e": {"Ca": 2.47, "N": -2.26, "O": -1.94, "Si": 3.1}}, "run_times": ["r²SCAN+rVV10 relaxation, perturbation theory with a field and Allen–Feldman sums in our DFT code (101 atoms): 375 s on 16 vCPUs (AMD EPYC)."]}